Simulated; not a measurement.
{"formula": "Ag2Zn4Al3", "space_group": "P3m1", "property": "Bader charges", "method": {"name": "r²SCAN, with Bader's analysis of the density", "program": "our DFT code", "known_error": "In our tests on over 100 crystals, our DFT code's and VASP's mean charges of an element differed by 0.01 e in the median, and by about 0.3 e at most, in perchlorates, where our DFT code's match a calculation with all the electrons."}, "notes": ["Sites are numbered by element in the order of the structure's list, and are given only where an element's atoms differ by 0.05 e or more.", "A Bader charge is not an oxidation state: in a salt it's usually smaller, and in an alloy it also counts how the atoms share the space.", "Our own script averages the atoms' charges, and gives any maximum of the density on a bond between two like atoms of a non-metal or metalloid to those atoms.", "Electrons between the atoms, as in an electride, count as an atom's unless the density has a maximum there."], "structure": {"cell": {"a": 2.836, "c": 20.452}, "sites": [["Ag", "1a", 0, 0, 0], ["Ag", "1a", 0, 0, 0.2198], ["Zn", "1a", 0, 0, 0.3482], ["Zn", "1a", 0, 0, 0.5674], ["Zn", "1b", "1/3", "2/3", 0.6726], ["Zn", "1b", "1/3", "2/3", 0.8903], ["Al", "1a", 0, 0, 0.7822], ["Al", "1b", "1/3", "2/3", 0.1105], ["Al", "1b", "1/3", "2/3", 0.4573]], "relaxed_in": "r²SCAN", "starting_structure": "a calculated one from the Alexandria database"}, "values": {"mean_charges_e": {"Ag": -0.38, "Zn": -0.13, "Al": 0.43}, "charges_of_unlike_sites_e": {"Zn1": -0.11, "Zn2": -0.16, "Zn3": -0.17, "Zn4": -0.1, "Al1": 0.35, "Al2": 0.62, "Al3": 0.33}, "mean_basin_volumes_Å3": {"Ag": 18.3, "Zn": 15.9, "Al": 14.1}}, "ground_state": {"method": "r²SCAN", "program": "our DFT code", "energy_above_hull_meV_per_atom": 94, "magnetic_order": "none"}, "run_times": {"this_property": ["Our DFT code, r²SCAN single point with Bader charges (9 atoms, 867 k-points): 52 s on 4 vCPUs (Intel Xeon)."]}}